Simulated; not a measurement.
{"formula": "CsKCaBr4", "space_group": "I4mm", "property": "effective masses", "method": {"name": "r²SCAN+rVV10 without spin–orbit coupling or phonons, as the bare bands' conductivity masses, averaged over each edge's carriers at 300 K", "program": "The DFT code and BoltzTraP2 26.3.1", "known_error": "We have no test on bands as narrow as its holes', whose masses depend strongly on the functional, and whose real carriers often hop as small polarons, while in our tests the electrons' masses of 12 semiconductors were 8% off HSE06's."}, "notes": ["A carrier's mass is the harmonic mean over directions.", "The distance to the next band is the least at one k-point, among the states within 0.1 eV of the edge.", "Coordinates of k are in the reciprocal axes of the conventional cell.", "The remaining notes are on the crystal's structure and ground state.", "The gap of a halide in r²SCAN+rVV10 is typically 25 to 35% too narrow, by our tests."], "values": {"electron_mass_mₑ": 0.41, "electron_masses_by_direction_mₑ": {"in the ab plane": 0.4, "along c": 0.42}, "electron_density_of_states_mass_mₑ": 0.4, "effective_density_of_conduction_states_at_300_K_per_cm3": 6.3e+18, "conduction_bottom_at": "Γ", "distance_to_the_next_conduction_band_eV": 0.26, "hole_mass_mₑ": 4.0, "hole_masses_by_direction_mₑ": {"in the ab plane": 5.7, "along c": 2.5}, "hole_density_of_states_mass_mₑ": 5.6, "effective_density_of_valence_states_at_300_K_per_cm3": 3.3e+20, "valence_top_at": "zone-boundary point k = (0.5, 0.5, 0)", "distance_to_the_next_valence_band_eV": 0.0}, "structure": {"cell": {"a": 5.584, "c": 17.28}, "sites": [["Cs", "2a", 0, 0, 0], ["K", "2a", 0, 0, 0.2797], ["Ca", "2a", 0, 0, 0.6384], ["Br", "2a", 0, 0, 0.4717], ["Br", "2a", 0, 0, 0.8027], ["Br", "4b", 0, 0.5, 0.1457]], "relaxed_in": "r²SCAN+rVV10", "starting_structure": "a calculated one from the Alexandria database"}, "ground_state": {"method": "r²SCAN+rVV10", "program": "dft", "energy_above_hull_meV_per_atom": 53, "magnetic_order": "none"}, "run_times": {"this_property": ["r²SCAN+rVV10 single point with band energies, 2 runs (7 atoms, 32 k-points): 18 s (bands at 31 k-points) and 35 s (bands at 30 k-points) on 4 vCPUs (Intel Xeon).", "r²SCAN+rVV10 single point with band energies, 4 runs (7 atoms, 32 k-points): from 9 s (bands at 148 k-points) to 22 s (bands at 320 k-points) on 16 vCPUs (Intel Xeon), summing to 60 s.", "BoltzTraP2, band interpolation and Boltzmann transport (7 atoms, 7 bands, 352 irreducible k-points): 12 s on 4 vCPUs (AMD EPYC).", "Together these used 20 vCPU-minutes."]}}